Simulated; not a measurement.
{"subject": "Si with Sn on 1.56% of the Si sites (7.7×10²⁰ cm⁻³)", "series": ["Dopants on 1.56% of the Si sites of Si (7.7×10²⁰ cm⁻³)", "Sn in Si"], "host": {"name": "Si", "space_group": "Fd-3m", "conventional_vectors_ang": {"a": [5.444, 0.0, 0.0], "b": [0.0, 5.444, 0.0], "c": [0.0, 0.0, 5.444]}, "about": "Its lattice was relaxed beforehand in our DFT code, with r²SCAN.", "conduction_edge_at": "0.83 of the way from Γ to X", "valence_edge_at": "Γ"}, "cell": {"about": "One neutral dopant in a periodic cell with the undoped lattice, so the dopants form an ordered array, all of them substitutional, with no pairs, clusters or compensating defects. It doesn't show whether so much can be dissolved, or how much of it would be active in a real sample. In particular, one neutral dopant can't form a negative DX centre by taking another's electron.", "formula": "Si63Sn", "nearest_dopants_apart_ang": 10.9, "vectors_ang": [[10.889, 0.0, 0.0], [0.0, 10.889, 0.0], [0.0, 0.0, 10.889]]}, "structure": {"method": "r²SCAN in VASP 6.6.1 (our patched build), on a k-mesh of 3×3×3, through Γ, with our own optimiser. PBEsol first relaxed 6 starts with no symmetry in a cell of 64 atoms: the dopant on its site, with its neighbours moved out or in, with a bond broken in either of two ways, and shaken. r²SCAN then relaxed the lowest few there, each with the symmetry that it nearly had, and the best once more with no symmetry and a bond stretched. A form with less symmetry is taken only if it's lower by about 0.03 eV. In r²SCAN, a dopant whose valence differs from the replaced atom's began with a moment, and unless one is given lost it, or was lower without it. A hybrid's own relaxation, which wasn't run, might trap a carrier that this leaves free.", "site": "Si site, beside 4 Si", "point_group": "-43m", "keeps_the_site's_symmetry": true, "dopant's_move_ang": 0.0, "bonds_ang": ["Si 2.525", "Si 2.525", "Si 2.525", "Si 2.525"], "the_replaced_atom's_bonds_ang": ["Si 2.357", "Si 2.357", "Si 2.357", "Si 2.357"], "atoms_near_the_dopant_ang": ["Sn 0.000 0.000 0.000", "Si -1.458 -1.458 -1.458", "Si -1.458 1.458 1.458", "Si 1.458 -1.458 1.458", "Si 1.458 1.458 -1.458", "Si -0.002 2.749 2.749", "Si 0.002 2.749 -2.749", "Si 0.002 -2.749 2.749", "Si -0.002 -2.749 -2.749", "Si 2.749 -0.002 2.749", "Si 2.749 0.002 -2.749", "Si 2.749 2.749 -0.002", "Si 2.749 -2.749 0.002", "Si -2.749 0.002 2.749", "Si -2.749 -0.002 -2.749", "Si -2.749 2.749 0.002", "Si -2.749 -2.749 -0.002"]}, "lattice_strain": {"method": "r²SCAN in VASP 6.6.1 (our patched build): the doped cell's stress, less the undoped cell's and corrected for the plane waves' cutoff and the forces left on its atoms, over the host's stiffness. This is the strain that would free the cell, to first order, averaged over the dopant's orientations. It includes the free carriers' own effect. The bands below are at the undoped lattice, and the gap's further change is the undoped host's under this strain, in r²SCAN.", "known_error": "Against measured lattices, for 17 dopants in Si, Ge, diamond, GaAs, GaSb and two oxides, the median error in the strain over the dopants' density was 0.25 Å³, or 9%, with every sign right, which passed our check. In those oxides, Nb's in SrTiO₃ was 1% too large, and Sn's in In₂O₃ 37% too small. It has no layered host.", "mean_linear_strain_percent": 0.311, "linear_strain_over_the_dopants'_density_ang3": 4.01, "gap's_further_change_eV": 0.016}, "bands": {"method": "Each method is a self-consistent run in VASP 6.6.1 (our patched build) on the structure above, with a Gaussian smearing of 0.08 eV and no spin–orbit coupling. Our own script unfolds its orbitals by projecting them on the host's Bloch states. A doped cell's band edge is where most of the weight of the host's edge state has gone, so the dopant's own states may lie in the gap beyond it. Where the dopant splits degenerate states, an edge or valley is the mean of those that fold onto one k-point of the cell. Changes are from the same cell with no dopant, and an edge's own shift is against the mean potential at the cores of the host's atoms beyond the dopant's neighbours. A share on an atom is that of the weight within all the atoms' spheres. Carriers count as free where over half of their orbital (or 35%, if that gives a whole number of them) lies on the host's few states nearest the edge, or nearly all on its nearest dozen, and the edge itself holds some. Two filled orbitals that share one such state evenly count as one. The plane waves reach 330 eV, with the PAW files Si_GW and Sn_d. The array folds host states near the conduction edge onto each other, and the dopant's self-consistent potential mixes them. The scattering potential is the root-mean-square matrix element between those that first become nearly level, about 0.04 eV from the edge and 0.58 Å⁻¹ apart, times the cell's volume. Where a second band is nearly level at the same wavevector, the mean includes the element with it too, which may be zero by symmetry. In the Born approximation the rate of scattering between them goes as its square. It isn't a mobility, and says nothing of scattering between other states. It's left out where the dopant mixes them strongly with further levels.", "known_error": "For 11 isovalent dopants in tetrahedral hosts and In₂O₃, HSE06's change of gap, with the lattice free, always had the measured sign, and a median error of 0.02 eV, or 18% (15 to 34% in the meta-GGAs). It missed our check on the differences between one host's dopants. In our tests on F in ZnO and Al in Si, a cutoff of 620 eV with finer grids moved the meta-GGAs' change of gap, Fermi level and mass by at most 1%. For Al in 54 atoms of Si, a finer k-mesh moved HSE06's by 3%, 1% and under 1%. The array's shape matters. For 147 dopants in two shapes of cell, scaled to one concentration, r²SCAN's change of gap differed by a median of 0.012 eV (28% of it), and for one in ten by over 0.04 eV, or more than its own size.", "HSE06, a screened hybrid": {"k_mesh": "2×2×2, shifted off Γ", "spin": "It was run without spin.", "outcome": "It gives no free carriers.", "undoped_gap_eV": 1.142, "gap_change_eV": -0.041, "conduction_edge": {"shift_eV": -0.001, "weight_kept_percent": 99, "on_the_dopant_percent": 2.2}, "valence_edge": {"shift_eV": 0.04, "weight_kept_percent": 97, "on_the_dopant_percent": 4.6}, "gap_between_the_cell's_filled_and_empty_bands_at_the_k_points_run_eV": 1.101, "conduction_band_at_the_level_that_one_electron_for_each_dopant_would_reach": {"slope_over_the_undoped_band's": 1.0, "at_each_pair_of_k_points": [0.98, 0.98, 1.01, 1.0], "with_only_the_seven_nearest_put_down_to_the_array": 1.0, "with_the_array's_own_slowing": 0.99, "weight_kept_percent": 98, "on_the_dopant_percent": 2.1, "mostly_in_its_shell": "s", "on_the_replaced_atom_when_undoped_percent": 1.6}, "scattering_potential_for_electrons_eV_ang3": 7.0}, "r²SCAN, a meta-GGA": {"k_mesh": "6×6×6, shifted off Γ", "spin": "It was run without spin.", "outcome": "It gives no free carriers.", "undoped_gap_eV": 0.779, "gap_change_eV": -0.037, "conduction_edge": {"shift_eV": 0.0, "weight_kept_percent": 99, "on_the_dopant_percent": 2.1}, "valence_edge": {"shift_eV": 0.037, "weight_kept_percent": 97, "on_the_dopant_percent": 4.5}, "gap_between_the_cell's_filled_and_empty_bands_at_the_k_points_run_eV": 0.742, "conduction_band_at_the_level_that_one_electron_for_each_dopant_would_reach": {"slope_over_the_undoped_band's": 0.99, "at_each_pair_of_k_points": [0.98, 0.98, 1.01, 1.0], "with_only_the_seven_nearest_put_down_to_the_array": 0.99, "with_the_array's_own_slowing": 0.99, "weight_kept_percent": 98, "on_the_dopant_percent": 2.0, "mostly_in_its_shell": "s", "on_the_replaced_atom_when_undoped_percent": 1.6}, "scattering_potential_for_electrons_eV_ang3": 9.0}, "TASK, a meta-GGA made for band gaps": {"k_mesh": "6×6×6, shifted off Γ", "spin": "It was run without spin.", "outcome": "It gives no free carriers.", "undoped_gap_eV": 1.024, "gap_change_eV": -0.042, "conduction_edge": {"shift_eV": -0.002, "weight_kept_percent": 98, "on_the_dopant_percent": 2.1}, "valence_edge": {"shift_eV": 0.04, "weight_kept_percent": 98, "on_the_dopant_percent": 4.5}, "gap_between_the_cell's_filled_and_empty_bands_at_the_k_points_run_eV": 0.982, "conduction_band_at_the_level_that_one_electron_for_each_dopant_would_reach": {"slope_over_the_undoped_band's": 0.99, "at_each_pair_of_k_points": [0.98, 0.98, 1.01, 1.0], "with_only_the_seven_nearest_put_down_to_the_array": 0.99, "with_the_array's_own_slowing": 0.99, "weight_kept_percent": 97, "on_the_dopant_percent": 2.0, "mostly_in_its_shell": "s", "on_the_replaced_atom_when_undoped_percent": 1.6}, "scattering_potential_for_electrons_eV_ang3": 15.0}, "LAK, a meta-GGA made for gaps and bonding": {"k_mesh": "6×6×6, shifted off Γ", "spin": "It was run without spin.", "outcome": "It gives no free carriers.", "undoped_gap_eV": 1.137, "gap_change_eV": -0.045, "conduction_edge": {"shift_eV": 0.0, "weight_kept_percent": 99, "on_the_dopant_percent": 2.1}, "valence_edge": {"shift_eV": 0.045, "weight_kept_percent": 97, "on_the_dopant_percent": 5.0}, "gap_between_the_cell's_filled_and_empty_bands_at_the_k_points_run_eV": 1.092, "conduction_band_at_the_level_that_one_electron_for_each_dopant_would_reach": {"slope_over_the_undoped_band's": 0.99, "at_each_pair_of_k_points": [0.98, 0.98, 1.01, 1.0], "with_only_the_seven_nearest_put_down_to_the_array": 0.99, "with_the_array's_own_slowing": 0.99, "weight_kept_percent": 98, "on_the_dopant_percent": 2.0, "mostly_in_its_shell": "s", "on_the_replaced_atom_when_undoped_percent": 1.6}, "scattering_potential_for_electrons_eV_ang3": 9.0}, "agreement": "The methods agree on the number of free carriers. At the undoped lattice the gap narrows in HSE06, r²SCAN, TASK and LAK."}, "run_times": ["PBEsol relaxation of a doped cell in VASP, 6 runs (64 atoms): 213 to 315 s each on 8 vCPUs (AMD EPYC, Intel Xeon).", "r²SCAN relaxation of a doped cell in VASP (64 atoms): 218 s on 16 vCPUs (AMD EPYC).", "r²SCAN relaxation of a doped cell in VASP (64 atoms): 790 s on 32 vCPUs (AMD EPYC).", "r²SCAN stress of the doped cell in VASP (64 atoms): 490 s on 16 vCPUs (AMD EPYC).", "r²SCAN stress of the undoped cell in VASP (64 atoms): 514 s on 16 vCPUs (AMD EPYC).", "r²SCAN bands of the doped cell in VASP (64 atoms): 690 s on 16 vCPUs (AMD EPYC).", "r²SCAN bands of the undoped cell in VASP (64 atoms): 481 s on 16 vCPUs (AMD EPYC).", "TASK bands of the doped cell in VASP (64 atoms): 723 s on 16 vCPUs (AMD EPYC).", "TASK bands of the undoped cell in VASP (64 atoms): 589 s on 16 vCPUs (AMD EPYC).", "LAK bands of the doped cell in VASP (64 atoms): 867 s on 16 vCPUs (AMD EPYC).", "LAK bands of the undoped cell in VASP (64 atoms): 493 s on 16 vCPUs (AMD EPYC).", "HSE06 bands of the doped cell in VASP (64 atoms): 2,102 s on 32 vCPUs (AMD EPYC).", "HSE06 bands of the undoped cell in VASP (64 atoms): 1,150 s on 32 vCPUs (AMD EPYC)."]}